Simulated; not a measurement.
{"formula": "La2Pt4AlSi3", "space_group": "P-4m2", "property": "orbital make-up of the electronic states", "method": {"name": "r²SCAN, with Löwdin's projections of the states", "program": "our DFT code", "known_error": "In our tests on 61 crystals, our DFT code and VASP agreed within 0.05 eV on a centre and 1 point on a share nine times in ten, but another choice of orbitals often changes a share by 10 to 60% of itself, and typically moves a centre by 0.1 eV, or by 0.3 for an early metal's d and 0.7 for a metal's p."}, "notes": ["Our DFT code projects the states on free atoms' orbitals, made orthogonal by Löwdin's method, and our own script averages over energy, so counts and shares are approximate.", "A shell's centre is the mean energy of the middle 80% of its filled states, over all its element's atoms, and its marks are the means around their 10% and 90% points. Its count includes its share of the bonds, so a formally empty shell has one too.", "Energies are from the Fermi level, and states are counted down to −12 eV, or −17 for La 5d, Al 3p and Si 3p. A shell may have gaps between its marks, so its centre is a mean and needn't be a level. Weight in a distant band can pull a mark far out, and the centre too.", "Densities of states are of both spins, and are converged to about 5%, except beside narrow peaks and in dips. Those at the Fermi level are averaged over about 0.1 eV, so beside a steep edge they take in its tail.", "The rest of the states lies in shells that aren't named, such as most elements' outer s, or in no orbital, as between the atoms. Most metals' empty p shells aren't projected on, so their neighbours' counts and shares take in part of that weight.", "The d shell of La is wide enough to take in part of the neighbours' states, so its weight in the filled states and at the Fermi level can be too high.", "The f shell of La is empty in the free atom, so its count is mixed in from other states, and its weight in the filled states and at the Fermi level depends much on the projection.", "These states are calculated without spin–orbit coupling, which would split Pt 5d."], "values": {"filled_shells": {"La 5d": {"electrons_per_atom": 2.2, "centre_eV": -2.88, "lower_mark_eV": -7.8, "upper_mark_eV": -0.3}, "La 4f": {"electrons_per_atom": 0.2, "centre_eV": -2.38, "lower_mark_eV": -5.6, "upper_mark_eV": -0.3}, "Pt 5d": {"electrons_per_atom": 8.9, "centre_eV": -4.12, "lower_mark_eV": -5.9, "upper_mark_eV": -2.1}, "Al 3p": {"electrons_per_atom": 2.1, "centre_eV": -3.7, "lower_mark_eV": -9.2, "upper_mark_eV": -0.4}, "Si 3p": {"electrons_per_atom": 2.8, "centre_eV": -3.91, "lower_mark_eV": -6.8, "upper_mark_eV": -0.6}}, "states_at_the_fermi_level_per_eV_per_atom": 0.49, "mean_states_per_eV_per_atom_in_ranges_from_the_fermi_level": {"−1.5 to 0 eV": 0.52, "−0.3 to 0 eV": 0.49, "0 to 0.3 eV": 0.53, "0 to 1.5 eV": 0.36}, "shares_at_the_fermi_level_percent": {"La 5d": 29, "Pt 5d": 25, "Si 3p": 23, "Al 3p": 10, "La 4f": 3, "the rest": 10}, "states_at_the_fermi_level_per_eV_per_atom_of_its_element": {"La 5d": 0.72, "La 4f": 0.074, "Pt 5d": 0.3, "Al 3p": 0.49, "Si 3p": 0.38}}, "structure": {"cell": {"a": 4.295, "c": 10.051}, "sites": [["La", "2g", 0, 0.5, 0.2516], ["Pt", "1a", 0, 0, 0], ["Pt", "1b", 0.5, 0.5, 0], ["Pt", "2g", 0, 0.5, 0.6301], ["Al", "1c", 0.5, 0.5, 0.5], ["Si", "1d", 0, 0, 0.5], ["Si", "2g", 0, 0.5, 0.8737]], "relaxed_in": "r²SCAN", "starting_structure": "a calculated one from the Alexandria database"}, "ground_state": {"method": "r²SCAN", "program": "our DFT code", "energy_above_hull_meV_per_atom": 0, "magnetic_order": "none"}, "notes_on_the_results": {"notes": ["Within 1.5 eV of the Fermi level the density of states, per eV and atom and averaged over about 0.1 eV, is highest (0.80) at −0.60 eV. It stays above half of that from −1.13 to +0.47 eV. Within 1.5 eV of the Fermi level it is lowest (0.22) at the upper end of that range."]}, "run_times": {"this_property": ["Our DFT code, r²SCAN single point with density of states (10 atoms, 256 k-points, 1,575-point k-mesh for the density of states): 23 s on 16 vCPUs (AMD EPYC)."]}}